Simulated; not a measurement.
{"formula": "Rh3PdSn2", "space_group": "Cmmm", "property": "Bader charges", "method": {"name": "r²SCAN, with Bader's analysis of the density", "program": "our DFT code", "known_error": "In our tests on over 100 crystals, our DFT code's and VASP's mean charges of an element differed by 0.01 e in the median, and by about 0.3 e at most, in perchlorates, where our DFT code's match a calculation with all the electrons."}, "notes": ["Sites are numbered by element in the order of the structure's list, and are given only where an element's atoms differ by 0.05 e or more.", "A Bader charge is not an oxidation state: in a salt it's usually smaller, and in an alloy it also counts how the atoms share the space.", "Our own script averages the atoms' charges, and gives any maximum of the density on a bond between two like atoms of a non-metal or metalloid to those atoms.", "Electrons between the atoms, as in an electride, count as an atom's unless the density has a maximum there.", "The values leave out spin–orbit coupling."], "structure": {"cell": {"a": 4.153, "b": 12.545, "c": 3.652}, "sites": [["Rh", "2a", 0, 0, 0], ["Rh", "4i", 0, 0.3277, 0], ["Pd", "2c", 0.5, 0, 0.5], ["Sn", "4j", 0, 0.1561, 0.5]], "relaxed_in": "r²SCAN", "starting_structure": "a calculated one from the Alexandria database"}, "values": {"mean_charges_e": {"Rh": -0.45, "Pd": -0.27, "Sn": 0.81}, "charges_of_unlike_sites_e": {"Rh1": -0.38, "Rh2": -0.49}, "mean_basin_volumes_Å3": {"Rh": 16.5, "Pd": 15.6, "Sn": 15.0}}, "ground_state": {"method": "r²SCAN", "program": "our DFT code", "energy_above_hull_meV_per_atom": 81, "magnetic_order": "none"}, "notes_on_the_results": {"notes": ["The remaining notes are on the crystal's structure and ground state.", "Another structure of this formula, one from Alexandria in space group Pmc2_1, lies 81 meV per atom below the crystal."]}, "run_times": {"this_property": ["Our DFT code, r²SCAN single point with Bader charges (6 atoms, 864 k-points): 40 s on 4 vCPUs (Intel Xeon)."]}}